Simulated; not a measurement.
{"formula": "C8H14O6", "space_group": "P2_1", "property": "spin–orbit splittings at the band edges", "method": {"name": "r²SCAN with spin–orbit coupling", "program": "dft", "known_error": "In our tests on 11 semiconductors with no atom heavier than tellurium, r²SCAN's split-off energies were typically 5% under the measured ones (in Carrier and Wei, arXiv:cond-mat/0403409), while its gaps are usually too narrow, and its spin splittings have had only one test against measurement (Sakano et al., arXiv:1205.3005)."}, "notes": ["The bands, and so the gap, were made self-consistent with spin–orbit coupling, with no atom moved.", "Coordinates of k are in the reciprocal axes of the conventional cell.", "The remaining notes are on the crystal's structure and ground state.", "In a crystal of molecules, the gap in r²SCAN+rVV10 was typically 35 to 45% narrower than by G₀W₀ in our tests."], "structure": {"cell": {"a": 5.987, "b": 7.363, "c": 10.675, "beta": 94.26}, "sites": [["C", "2a", 0.0154, 0, 0.3615], ["C", "2a", 0.1632, 0.7032, 0.2913], ["C", "2a", 0.1638, 0.616, 0.085], ["C", "2a", 0.2203, 0.8762, 0.3647], ["C", "2a", 0.2554, 0.4565, 0.1634], ["C", "2a", 0.3435, 0.5538, 0.2864], ["C", "2a", 0.4179, 0.3383, 0.0992], ["C", "2a", 0.4227, 0.1296, 0.7215], ["H", "2a", 0.0038, 0.2865, 0.1222], ["H", "2a", 0.0153, 0.641, 0.3275], ["H", "2a", 0.0395, 0.5327, 0.736], ["H", "2a", 0.1194, 0.4283, 0.5957], ["H", "2a", 0.1449, 0.2475, 0.3888], ["H", "2a", 0.1692, 0.7639, 0.527], ["H", "2a", 0.3045, 0.0201, 0.7365], ["H", "2a", 0.3592, 0.9478, 0.3249], ["H", "2a", 0.3301, 0.2705, 0.0189], ["H", "2a", 0.37, 0.1968, 0.6333], ["H", "2a", 0.4154, 0.2272, 0.7984], ["H", "2a", 0.4825, 0.4088, 0.4293], ["H", "2a", 0.4444, 0.9167, 0.935], ["H", "2a", 0.4878, 0.2352, 0.1644], ["O", "2a", 0.0573, 0.1594, 0.4339], ["O", "2a", 0.0627, 0.3582, 0.1949], ["O", "2a", 0.1076, 0.7517, 0.1598], ["O", "2a", 0.1326, 0.624, 0.9716], ["O", "2a", 0.2945, 0.8281, 0.4894], ["O", "2a", 0.332, 0.4368, 0.3896]], "relaxed_in": "r²SCAN+rVV10", "starting_structure": "a measured one from the Crystallography Open Database"}, "values": {"r²SCAN_gap_without_the_coupling_eV": 4.54, "r²SCAN_gap_with_the_coupling_eV": 4.54, "valence_top_at": "zone-boundary point k = (0.5, 0, 0)", "conduction_bottom_at": "zone-boundary point k = (0.5, 0, −0.5)", "valence_spin_splitting_meV": 0, "valence_spin_splitting_coefficient_α_eV_Å": "under 0.05", "conduction_spin_splitting_meV": 0, "conduction_spin_splitting_coefficient_α_eV_Å": "under 0.05"}, "ground_state": {"method": "r²SCAN+rVV10", "program": "dft", "energy_above_hull_meV_per_atom": 184, "magnetic_order": "none"}, "notes_on_the_results": {"notes": ["Without the coupling, neither edge is a threefold level that lies clear of the other bands, so no split-off energy is given.", "Spins at the valence edge: the band's two branches lie within 1 meV of each other. Near the zone-boundary point k = (0.5, 0, 0) they have no splitting that is linear in k, or one with a coefficient under 0.05 eV Å.", "Spins at the conduction edge: the band's two branches lie within 1 meV of each other. Near the zone-boundary point k = (0.5, 0, −0.5) they have no splitting that is linear in k, or one with a coefficient under 0.05 eV Å."]}, "run_times": {"this_property": ["r²SCAN single point, 2 runs (56 atoms): 13 s (24 k-points) and 27 s (90 k-points) on 16 vCPUs (Intel Xeon).", "r²SCAN single point with band energies, 4 runs (56 atoms, 24 k-points): from 11 s (bands at 30 k-points) to 35 s (bands at 74 k-points) on 16 vCPUs, summing to 88 s.", "r²SCAN+SOC single point with band energies (56 atoms, 24 k-points, with a search for the band edges over many further k-points): 2.1 min on 16 vCPUs (Intel Xeon).", "Together these used 67 vCPU-minutes."]}}